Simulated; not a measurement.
{"formula": "Ba8Sn4S15", "space_group": "Pca2_1", "property": "relaxed structure and ground state", "method": {"name": "revPBE", "program": "dft", "in_general": "The crystal is relaxed with density functional theory in a plane-wave PAW code, using revPBE, a GGA functional, with spin. DFT starts from a learned potential's guess (PET-MAD or PET-OMat) where that lies near the starting structure, and from the starting structure too where the guess goes far. A few collinear magnetic orders are tried wherever a moment survives, and the relaxation keeps the starting symmetry unless such an order lowers it. All this is at 0 K, for perfectly ordered crystals, without zero-point energy, spin–orbit coupling, a Hubbard U or long-range dispersion forces."}, "structure": {"cell": {"a": 29.393, "b": 8.871, "c": 25.902}, "sites": [["Ba", "4a", 0.0173, 0.1559, 0], ["Ba", "4a", 0.0193, 0.551, 0.1427], ["Ba", "4a", 0.0199, 0.0683, 0.3165], ["Ba", "4a", 0.0235, 0.3517, 0.4659], ["Ba", "4a", 0.1063, 0.7474, 0.3805], ["Ba", "4a", 0.1192, 0.7699, 0.7274], ["Ba", "4a", 0.1262, 0.4226, 0.9129], ["Ba", "4a", 0.1271, 0.267, 0.7257], ["Ba", "4a", 0.1295, 0.9175, 0.1975], ["Ba", "4a", 0.1281, 0.9487, 0.5439], ["Ba", "4a", 0.1347, 0.4003, 0.2596], ["Ba", "4a", 0.1383, 0.7434, 0.0407], ["Ba", "4a", 0.2237, 0.5631, 0.4605], ["Ba", "4a", 0.2265, 0.083, 0.9949], ["Ba", "4a", 0.2411, 0.4505, 0.1287], ["Ba", "4a", 0.2424, 0.9529, 0.326], ["Sn", "4a", 0.0044, 0.0642, 0.1561], ["Sn", "4a", 0.0062, 0.5732, 0.3079], ["Sn", "4a", 0.1194, 0.3289, 0.0756], ["Sn", "4a", 0.1243, 0.905, 0.8932], ["Sn", "4a", 0.1268, 0.4265, 0.5658], ["Sn", "4a", 0.1404, 0.1574, 0.4076], ["Sn", "4a", 0.2395, 0.4275, 0.8148], ["Sn", "4a", 0.2446, 0.9198, 0.6417], ["S", "4a", 0.0218, 0.2645, 0.8759], ["S", "4a", 0.0444, 0.0327, 0.7235], ["S", "4a", 0.0384, 0.7686, 0.6009], ["S", "4a", 0.0452, 0.5073, 0.7415], ["S", "4a", 0.0499, 0.8908, 0.1039], ["S", "4a", 0.0585, 0.7458, 0.8835], ["S", "4a", 0.0593, 0.4893, 0.0189], ["S", "4a", 0.0606, 0.2067, 0.2049], ["S", "4a", 0.0586, 0.3984, 0.351], ["S", "4a", 0.0627, 0.2629, 0.5783], ["S", "4a", 0.0622, 0.0247, 0.4413], ["S", "4a", 0.0661, 0.7125, 0.2628], ["S", "4a", 0.1087, 0.6027, 0.4953], ["S", "4a", 0.117, 0.0771, 0.967], ["S", "4a", 0.1325, 0.5449, 0.1432], ["S", "4a", 0.134, 0.0476, 0.3146], ["S", "4a", 0.1496, 0.0143, 0.8129], ["S", "4a", 0.1539, 0.5288, 0.6464], ["S", "4a", 0.1635, 0.5218, 0.8022], ["S", "4a", 0.168, 0.0117, 0.6544], ["S", "4a", 0.185, 0.4234, 0.0191], ["S", "4a", 0.1878, 0.7615, 0.9291], ["S", "4a", 0.1873, 0.9273, 0.4378], ["S", "4a", 0.192, 0.2866, 0.5337], ["S", "4a", 0.1944, 0.0949, 0.1176], ["S", "4a", 0.1994, 0.6051, 0.3369], ["S", "4a", 0.2353, 0.2781, 0.8934], ["S", "4a", 0.2307, 0.7722, 0.2143], ["S", "4a", 0.2463, 0.7711, 0.5618], ["S", "4a", 0.2378, 0.2724, 0.2431]], "relaxed_in": "revPBE", "starting_structure": "a measured one from the Crystallography Open Database", "before_relaxation": {"space_group": "Pca2_1", "cell": {"a": 28.715, "b": 8.508, "c": 25.367}, "sites": [["Ba", "4a", 0.0126, 0.155, 0], ["Ba", "4a", 0.0182, 0.5545, 0.1428], ["Ba", "4a", 0.0201, 0.0617, 0.3128], ["Ba", "4a", 0.0239, 0.3533, 0.4631], ["Ba", "4a", 0.1069, 0.7438, 0.3759], ["Ba", "4a", 0.1172, 0.7947, 0.7213], ["Ba", "4a", 0.1237, 0.4208, 0.9069], ["Ba", "4a", 0.1281, 0.292, 0.7212], ["Ba", "4a", 0.1313, 0.9082, 0.1941], ["Ba", "4a", 0.1314, 0.9448, 0.5412], ["Ba", "4a", 0.1374, 0.394, 0.2546], ["Ba", "4a", 0.1377, 0.7536, 0.0368], ["Ba", "4a", 0.2237, 0.5648, 0.4554], ["Ba", "4a", 0.225, 0.084, 0.9904], ["Ba", "4a", 0.242, 0.4481, 0.1246], ["Ba", "4a", 0.248, 0.9487, 0.3218], ["Sn", "4a", 0.0038, 0.0591, 0.1528], ["Sn", "4a", 0.0069, 0.5638, 0.306], ["Sn", "4a", 0.1179, 0.3267, 0.0725], ["Sn", "4a", 0.122, 0.9118, 0.8902], ["Sn", "4a", 0.1266, 0.4293, 0.5622], ["Sn", "4a", 0.1437, 0.1656, 0.403], ["Sn", "4a", 0.2374, 0.4333, 0.8101], ["Sn", "4a", 0.2435, 0.9207, 0.6379], ["S", "4a", 0.019, 0.2703, 0.8754], ["S", "4a", 0.0418, 0.0651, 0.7185], ["S", "4a", 0.0433, 0.7652, 0.6038], ["S", "4a", 0.0449, 0.5318, 0.7425], ["S", "4a", 0.049, 0.8962, 0.0959], ["S", "4a", 0.0572, 0.7427, 0.8804], ["S", "4a", 0.0585, 0.493, 0.0175], ["S", "4a", 0.0601, 0.207, 0.201], ["S", "4a", 0.0618, 0.3917, 0.348], ["S", "4a", 0.0639, 0.257, 0.5784], ["S", "4a", 0.0655, 0.0273, 0.4373], ["S", "4a", 0.0646, 0.71, 0.2578], ["S", "4a", 0.1063, 0.6027, 0.4906], ["S", "4a", 0.114, 0.0793, 0.9661], ["S", "4a", 0.1334, 0.5503, 0.1401], ["S", "4a", 0.1372, 0.0476, 0.3097], ["S", "4a", 0.143, 0.0451, 0.8121], ["S", "4a", 0.154, 0.5554, 0.6393], ["S", "4a", 0.1642, 0.5537, 0.7987], ["S", "4a", 0.1698, 0.037, 0.6505], ["S", "4a", 0.1839, 0.4257, 0.015], ["S", "4a", 0.1883, 0.7699, 0.9224], ["S", "4a", 0.1893, 0.9266, 0.4327], ["S", "4a", 0.1919, 0.2851, 0.5299], ["S", "4a", 0.1932, 0.0919, 0.1142], ["S", "4a", 0.199, 0.6047, 0.3312], ["S", "4a", 0.2326, 0.2789, 0.8884], ["S", "4a", 0.235, 0.7611, 0.2101], ["S", "4a", 0.2425, 0.7746, 0.5566], ["S", "4a", 0.2443, 0.267, 0.2382]]}}, "values": {"volume_Å3_per_atom": 31.27, "density_g_per_cm3": 4.04, "formation_energy_eV_per_atom": -1.437, "band_gap_eV": 2.1, "least_direct_gap_eV": 2.12, "magnetic_order": "none"}, "measured": ["The calculation began from the structure of COD 4001863 (Luo et al., Chemistry of Materials, 2014, doi:10.1021/cm403369m)."], "notes_on_the_results": {"notes": ["Relaxed Ba₈Sn₄S₁₅: space group Pca2_1, 216 atoms in the primitive cell, 31.27 Å³ per atom, 4.04 g/cm³", "Neighbours: Ba1 has 6 S at 3.13 to 3.70 Å [1 more S at 4.28 Å]. Ba2, Ba7, Ba10 and Ba16 have 8 S at 3.14 to 3.84 Å. Ba3 and Ba15 have 8 S at 3.19 to 3.71 Å. Ba4 has 6 S at 3.13 to 3.44 Å [distorted BaS₆ trigonal prism]. Ba5 and Ba13 have 8 S at 3.20 to 3.77 Å. Ba6 and Ba8 have 7 S (6 at 3.16 to 3.25 and 1 at 4.00 to 4.05 Å) [more S from 4.26 Å]. Ba9 and Ba11 have 7 S at 3.10 to 3.59 Å. Ba12 has 8 S (7 at 3.19 to 3.58 and 1 at 4.05 Å) and 1 Sn at 3.83 Å [1 more S at 4.70 Å]. Ba14 has 8 S at 3.16 to 3.51 Å. Sn1, Sn2, Sn4, Sn5, Sn7 and Sn8 have 4 S at 2.40 to 2.46 Å [SnS₄, with angles of 95 to 122°]. Sn3 has 4 S (3 at 2.56 to 2.70 and 1 at 3.22 Å) [SnS₄, with angles of 84 to 166°; 1 more S at 3.59 Å]. Sn6 has 3 S (1 at 2.58, 1 at 2.61 and 1 at 2.73 Å) [SnS₃ trigonal pyramid]. S1, S5, S8, S9, S13, S14, S24 and S27 have 1 Sn at 2.42 to 2.46 Å and 4 Ba at 3.11 to 3.77 Å. S2, S4, S6, S10, S17, S18, S19 and S20 have 1 Sn at 2.40 to 2.42 Å and 3 Ba at 3.14 to 3.57 Å. S3 and S30 have 1 Sn at 2.41 Å and 4 Ba (3 at 3.16 to 3.56 and 1 at 4.00 to 4.05 Å). S7, S11, S12, S15, S16, S21 and S23 have 1 Sn at 2.45 to 2.73 Å and 5 Ba at 3.10 to 3.71 Å. S22 and S29 have 1 Sn at 2.44 to 2.46 Å and 5 Ba at 3.24 to 3.84 Å. S25 has 2 Sn at 2.45 and 3.22 Å and 4 Ba (3 at 3.22 to 3.45 and 1 at 4.05 Å). S26 has 1 Sn at 2.46 Å and 4 Ba at 3.22 to 3.35 Å. S28 has 1 Sn at 2.40 Å and 3 Ba (1 at 3.27, 1 at 3.33 and 1 at 3.63 Å). The shortest Ba–Sn distance is 3.82 Å.", "Formation energy: −1.437 eV per atom, from bcc Ba (space group Im-3m), grey Sn (space group Fd-3m) and orthorhombic S₈ (space group Fddd).", "Magnetism: no moments survive from a start with parallel spins.", "Band gap (revPBE): 2.10 eV, indirect, from the zone-boundary point k = (0, 0.5, 0) to Γ. The least direct gap is 2.12 eV, at Γ. Here k is in the reciprocal axes of the conventional cell."]}, "run_times": {"this_calculation": ["The learned potential PET-MAD, first guess at the structure, which DFT may not use (216 atoms): 28 s on 4 vCPUs (Intel Xeon).", "revPBE single point, 2 runs (216 atoms): 8.3 min (3 k-points, spin-polarised) and 10 min (6 k-points) on 16 vCPUs (Intel Xeon).", "revPBE relaxation (216 atoms, 3 k-points, 8 steps): 9.6 min on 16 vCPUs (Intel Xeon).", "revPBE single point with band energies, 2 runs (216 atoms, 3 k-points): 28 min (bands at 17 k-points) and 28 min (bands at 24 k-points) on 16 vCPUs (Intel Xeon).", "Together these used 22 vCPU-hours."]}}